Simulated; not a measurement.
{"formula": "Ce2AcCuN4", "space_group": "Cmcm", "property": "relaxed structure and formation energy", "method": {"name": "r²SCAN", "program": "dft", "known_error": "On compounds other than oxides and halides in our tests, it missed measured formation enthalpies by 0.06 eV per atom and volumes by 1.6% on average."}, "notes": ["A learned potential took the relaxation's first steps, and DFT finished it. No distortion of lower symmetry was looked for, except any that an order of spins or orbitals brings, so the crystal may be unstable against one.", "The values with spin–orbit coupling rest on a further run, with no atom moved. All the others leave it out.", "The hull is built from a list of measured and predicted phases of these elements, in the same method. Most of those were relaxed by a learned potential and then loosely by DFT, which in a few left the potential's cell as it was.", "In our tests the cohesive energies of 22 transition metals missed by 0.4 eV per atom on average, and a compound carries its elements' errors in proportion.", "A label such as N1 counts that element's sites, in the structure's order.", "The formation energy is relative to fcc Ce, fcc Cu, fcc Ac and N₂ molecules.", "Our list of phases has no other structure of this formula, so none was compared.", "Actinium has no stable isotope, so this crystal is radioactive.", "The gap in r²SCAN is typically 20 to 30% too narrow, by our tests."], "values": {"formation_energy_eV_per_atom": -1.312, "energy_above_hull_meV_per_atom": 0, "cohesive_energy_eV_per_atom": 5.63, "band_gap_eV": 1.23, "gap_is_direct": true, "least_direct_gap_eV": 1.23, "density_g_per_cm3": 8.41, "volume_Å3_per_atom": 15.47, "magnetic_order": "none", "formation_energy_with_spin_orbit_eV_per_atom": -1.313, "band_gap_with_spin_orbit_eV": 1.18, "least_direct_gap_with_spin_orbit_eV": 1.18, "dimensions_of_bonding": 3, "is_polar": false, "nearest_neighbours_Å": {"Cu–N": 2.0, "Ce–N": 2.32, "Ac–N": 2.62}, "neighbours": {"Ce": "6 N at 2.32 to 2.47 Å, 2 Cu at 2.91 Å, 5 Ce (1 at 3.39, 2 at 3.55 and 2 at 3.60 Å) and 5 Ac (1 at 3.85, 2 at 3.99 and 2 at 4.04 Å) [CeN₆ octahedron, angles 84 to 96°]", "Cu": "4 N (2 at 2.00 and 2 at 2.18 Å), 4 Ce at 2.91 Å and 3 Ac (1 at 3.13 and 2 at 3.28 Å) [CuN₄ tetrahedron]", "Ac": "8 N (2 at 2.62, 4 at 2.90 and 2 at 3.16 Å), 3 Cu (1 at 3.13 and 2 at 3.28 Å), 2 Ac at 3.60 Å and 10 Ce (2 at 3.85, 4 at 3.99 and 4 at 4.04 Å)", "N1": "4 Ce at 2.47 Å and 2 Ac at 3.16 Å", "N2": "2 Cu at 2.18 Å (111° apart), 2 Ce at 2.41 Å and 2 Ac at 2.62 Å", "N3": "1 Cu at 2.00 Å, 3 Ce (1 at 2.32 and 2 at 2.44 Å) and 2 Ac at 2.90 Å"}, "shortest_distances_of_other_pairs_Å": {"Cu–Cu": 3.6}, "lowest_mixture_of_other_formulas": [{"formula": "Ce4AcN6", "space_group": "Cmcm", "share_of_atoms": 0.688, "formation_energy_eV_per_atom": -1.57, "structure_is_from": "Alexandria"}, {"formula": "AcN2", "space_group": "C2/c", "share_of_atoms": 0.188, "formation_energy_eV_per_atom": -0.937, "structure_is_from": "Alexandria"}, {"formula": "Cu", "share_of_atoms": 0.125}], "energy_above_that_mixture_meV_per_atom": -57}, "structure": {"cell": {"a": 3.596, "b": 11.742, "c": 11.725}, "sites": [["Ce", "8f", 0, 0.3674, 0.0572], ["Cu", "4c", 0, 0.8347, 0.25], ["Ac", "4c", 0, 0.1015, 0.25], ["N", "4a", 0, 0, 0], ["N", "4c", 0, 0.4392, 0.25], ["N", "8f", 0, 0.2631, 0.6107]], "relaxed_in": "r²SCAN", "before_relaxation": {"source": "a calculated one from the Alexandria database", "space_group": "Cmcm", "cell": {"a": 3.607, "b": 11.771, "c": 11.753}, "sites": [["Ce", "8f", 0, 0.3677, 0.0568], ["Cu", "4c", 0, 0.8358, 0.25], ["Ac", "4c", 0, 0.1019, 0.25], ["N", "4a", 0, 0, 0], ["N", "4c", 0, 0.4409, 0.25], ["N", "8f", 0, 0.2627, 0.6104]]}}, "notes_on_the_results": {"notes": ["Through its 6 N, Ce shares edges with 5 Ce, 2 Cu and 5 Ac, and corners with 3 Ce (Ce–N–Ce 139 to 180°), 1 Cu and 2 Ac. Through its 4 N, Cu shares edges with 4 Ce and 3 Ac, and corners with 2 Ce, 2 Cu (Cu–N–Cu 111°) and 2 Ac. Through its 8 N, Ac shares faces with 2 Ac, edges with 10 Ce and 3 Cu, and corners with 4 Ce, 2 Cu and 2 Ac.", "The relaxed crystal is itself among the listed phases, one from Alexandria.", "No moments survive from a start with parallel spins.", "The band gap is direct, at a point near k = (0, 0.66, 0). The valence bands are as high at the zone-boundary point k = (0, 1, 0), to within 0.01 eV. Here k is in the reciprocal axes of the conventional cell."]}, "run_times": {"relaxation_and_ground_state": ["The learned potential PET-MAD, first guess at the structure, which DFT may not use (16 atoms): 13 s on 4 vCPUs (Intel Xeon).", "r²SCAN single point, 3 runs (16 atoms): from 31 s (24 k-points) to 2.2 min (192 k-points) on 4 vCPUs (Intel Xeon), summing to 4.8 min.", "r²SCAN relaxation (16 atoms, 48 k-points, 9 steps): 3.8 min on 4 vCPUs (Intel Xeon).", "r²SCAN single point with band energies (16 atoms, 48 k-points, bands at 70 k-points): 22 s on 16 vCPUs (Intel Xeon).", "r²SCAN single point with band energies, 2 runs (16 atoms, 48 k-points, bands at 17 k-points): 47 s each on 4 vCPUs (Intel Xeon).", "r²SCAN+SOC single point with band energies (16 atoms, 24 k-points, bands at 11 k-points): 71 s on 16 vCPUs (Intel Xeon).", "Together these used 66 vCPU-minutes."]}}